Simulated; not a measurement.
{"formula": "TeS2", "space_group": "C2", "property": "large polarons", "method": {"name": "r²SCAN+rVV10, by Fröhlich's model and Feynman's solution of it, from the band masses, the Born charges and the vibrations at Γ, with the response to a field in r²SCAN", "program": "dft", "known_error": "In our tests on six simple semiconductors and halides, the electrons' coupling lay within 20% of the value that follows from measurements in five (listed by Devreese, arXiv:cond-mat/0004497) and was half of it in CuCl (whose measured phonon we took from memory), and holes, edges of d or f bands and compounds of Pb, Bi or Po weren't tested."}, "notes": ["Spin–orbit coupling is left out. Where an edge is made of the levels of Te, other than s levels, it can change that carrier's mass severalfold, and the other values change with the mass.", "Masses are in electron masses, at the polar phonons' energy from each band edge, and α is the Fröhlich coupling. The model leaves out short-range forces, which can trap a carrier whatever its α.", "Here k is in the reciprocal vectors of the cell that is given.", "The remaining notes are on the crystal's structure and ground state.", "The gap in r²SCAN+rVV10 is typically 20 to 30% too narrow, by our tests."], "caution": "Some of these results are doubtful; see the notes after them.", "values": {"electron_frohlich_coupling": 0.395, "electron_polaron_binding_meV": 9.0, "electron_polaron_mass_m_e": 0.82, "hole_frohlich_coupling": 0.365, "hole_polaron_binding_meV": 8.4, "hole_polaron_mass_m_e": 0.5, "mean_longitudinal_polar_phonon_meV": 23}, "structure": {"cell": {"a": 7.885, "b": 4.171, "c": 4.919, "beta": 89.94}, "sites": [["Te", "2a", 0, 0, 0], ["S", "4c", 0.097, 0.6262, 0.6438]], "relaxed_in": "r²SCAN+rVV10", "starting_structure": "a guess, made by putting other elements into another crystal's structure, and relaxing or resizing it with learned potentials"}, "ground_state": {"method": "r²SCAN+rVV10", "program": "dft", "energy_above_hull_meV_per_atom": 52, "magnetic_order": "none"}, "notes_on_the_results": {"notes": ["ε∞ is 8.96 and ε₀ is 10.9, and 1/ε∞ − 1/ε₀, as a mean over directions, is 0.0189. The longitudinal polar modes that screen most lie between 17 and 33 meV.", "Electrons, at a point near k = (0.1, 0, 0.43): the conductivity mass is 0.75, and α uses ⟨√m⟩² = 0.81. Summed over the polar modes, α is 0.39, and with a mean phonon of 23 meV the length √(ħ/2mω) is 14.4 Å. The polaron is bound by 9.0 meV, and its mass is 0.82. With the band's anisotropy, the coupling is taken to add to the polaron's mass as α = 0.48 would in a round band.", "Holes, at a point near k = (0.62, 0.42, 0.45): the conductivity mass is 0.45, and α uses ⟨√m⟩² = 0.62. Summed over the polar modes, α is 0.37, and with a mean phonon of 23 meV the length √(ħ/2mω) is 16.4 Å. The polaron is bound by 8.4 meV, and its mass is 0.50. With the band's anisotropy, the coupling is taken to add to the polaron's mass as α = 0.51 would in a round band. By direction and band, the masses run from about 0.19 to 2.6 or more, so one mass stands for them only roughly.", "With so narrow a calculated gap, ε∞ and a light band's mass can be far off, and the polarons' values with them."]}, "run_times": {"this_property": ["r²SCAN+rVV10 finite-difference Γ-point phonons with their ground state (3 atoms, 200 k-points): 18 s on 16 vCPUs (AMD EPYC).", "r²SCAN DFPT permittivity and Born charges with their ground state (3 atoms, 200 k-points, 900-point k-mesh for the density and further k-points of its own for the field's response): 61 s on 4 vCPUs (AMD EPYC).", "r²SCAN+rVV10 single point with band energies, 7 runs (3 atoms, 120 k-points): from 5 s (bands at 15 k-points) to 17 s (bands at 393 k-points) on 4 vCPUs (AMD EPYC), summing to 55 s.", "Together these used 13 vCPU-minutes."]}}